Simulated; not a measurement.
{"formula": "CaTiO3", "space_group": "Cmcm", "property": "infrared spectrum", "method": {"name": "r²SCAN, from the harmonic vibrations at Γ and the Born charges", "program": "dft", "known_error": "In our tests of r²SCAN on 200 measured infrared and Raman lines of 41 crystals, half of the frequencies were within 1.6% and nine in ten within 7%, soft ones worst, but no intensity was compared with a measurement."}, "notes": ["By symmetry, the optical modes are 7Ag + 7B1g + 4B2g + 6B3g, seen in Raman spectra alone; 9B1u + 10B2u + 8B3u, seen in infrared spectra alone; and 6Au, seen in neither.", "The lines are at their harmonic, transverse frequencies, and a negative one is imaginary. Stability away from Γ wasn't calculated. Only some are described one by one, mostly the strongest. Intensities are areas, averaged over directions and for a mole of the formula as it's written. A relative one has the largest as 100, and is null where symmetry forbids the line. Brackets give the direction of the field that is absorbed. Only the main shares of the kinetic energy are given. A line with no motion named may still stretch bonds.", "The remaining notes are on the crystal's structure and ground state.", "A real form can lie above another if it is made at high pressure or temperature. DFT can also misrank two forms, as r²SCAN puts rutile above anatase, and hcp Co above bcc.", "The gap in r²SCAN is typically 20 to 30% too narrow, by our tests."], "caution": "Some of these results are doubtful; see the notes after them.", "structure": {"cell": {"a": 7.6, "b": 7.676, "c": 7.667}, "sites": [["Ca", "4c", 0, 0.0099, 0.25], ["Ca", "4c", 0, 0.5148, 0.25], ["Ti", "8d", 0.25, 0.25, 0], ["O", "8e", 0.2054, 0, 0], ["O", "8f", 0, 0.2918, 0.0439], ["O", "8g", 0.2048, 0.7449, 0.25]], "relaxed_in": "r²SCAN", "starting_structure": "a calculated one from the Materials Project"}, "values": {"infrared_active_lines": 27, "strongest_line_cm-1": null, "as_calculated_for_the_unstable_structure": {"strongest_line_cm-1": null, "its_intensity_km_per_mol": null, "total_intensity_km_per_mol": 10210, "highest_polar_longitudinal_frequency_cm-1": 795, "lines": [{"frequency_cm-1": -118, "symmetry": "B1g", "relative_intensity": null, "raman_active": true, "kinetic_energy": "O 79%, Ca 21%"}, {"frequency_cm-1": -82, "symmetry": "B3u (∥ a)", "relative_intensity": 100, "raman_active": false, "kinetic_energy": "O 56%, Ti 35%", "motion": "stretches Ti–O"}, {"frequency_cm-1": -53, "symmetry": "B2u (∥ b)", "relative_intensity": 81, "raman_active": false, "kinetic_energy": "O 46%, Ca 29%, Ti 25%", "motion": "stretches Ti–O"}, {"frequency_cm-1": 59, "symmetry": "B1u (∥ c)", "relative_intensity": 82, "raman_active": false, "kinetic_energy": "O 60%, Ti 23%, Ca 16%", "motion": "stretches Ti–O"}, {"frequency_cm-1": 151, "symmetry": "B1u (∥ c)", "relative_intensity": 20, "raman_active": false, "kinetic_energy": "Ca 68%, O 16%, Ti 16%"}, {"frequency_cm-1": 159, "symmetry": "B2u (∥ b)", "relative_intensity": 30, "raman_active": false, "kinetic_energy": "Ca 55%, Ti 36%"}, {"frequency_cm-1": 529, "symmetry": "B3u (∥ a)", "relative_intensity": 15, "raman_active": false, "kinetic_energy": "O 92%", "motion": "stretches Ti–O"}, {"frequency_cm-1": 543, "symmetry": "B2u (∥ b)", "relative_intensity": 17, "raman_active": false, "kinetic_energy": "O 87%", "motion": "stretches Ti–O"}, {"frequency_cm-1": 547, "symmetry": "B1u (∥ c)", "relative_intensity": 17, "raman_active": false, "kinetic_energy": "O 100%", "motion": "stretches Ti–O"}, {"frequency_cm-1": 831, "symmetry": "B2g", "relative_intensity": null, "raman_active": true, "kinetic_energy": "O 100%", "motion": "stretches Ti–O"}], "all_absorbing_lines_cm-1": [-82, -53, 59, 105, 135, 151, 159, 163, 180, 204, 230, 237, 280, 285, 296, 304, 333, 373, 432, 439, 492, 498, 510, 529, 543, 547, 567], "their_relative_intensities": [100, 81, 82, 0, 8, 20, 30, 9, 1, 3, 1, 0, 1, 0, 5, 1, 5, 2, 3, 3, 1, 0, 3, 15, 17, 17, 2]}}, "ground_state": {"method": "r²SCAN", "program": "dft", "energy_above_hull_meV_per_atom": 12, "magnetic_order": "none"}, "notes_on_the_results": {"notes": ["The mode at 82i cm⁻¹ would give the strongest line if its frequency were real. The second strongest line, at 59 cm⁻¹, is 82% as strong as the strongest, so a small error could make them change places. No line or strength counts as a value, since the structure is unstable.", "The Born charges, as means over directions and each element's atoms, are 2.47 for Ca, 6.90 for Ti and −3.12 for O.", "An imaginary frequency means that in r²SCAN the crystal would distort along that vibration. Moving the atoms along the vibration at 118i cm⁻¹ would lower the space group to P2_1/m.", "The remaining notes are on the crystal's structure and ground state.", "The crystal lies 12 meV per atom above another structure of this formula, a measured one (COD 1567488) in space group Pnma."]}, "run_times": {"this_property": ["r²SCAN DFPT Γ-point phonons, permittivity and Born charges with their ground state (20 atoms, 72 k-points, 288-point k-mesh for the field's response in a reduced basis): 9.6 min on 16 vCPUs (Intel Xeon)."]}}